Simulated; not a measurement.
{"formula": "Rb2K2OI2", "space_group": "I4/mmm", "property": "point defect", "of": {"defect": "O vacancy"}, "method": {"name": "DD-RSH-CAM supercell at one k-point, with the atoms held where r²SCAN+rVV10 left them after a search in PBEsol, and corrected for its size", "program": "VASP 6.6.1, with our DFT code for the band gap and the permittivities, and pydefect 0.10.1 for the correction", "known_error": "Seven anion vacancies' levels were 0.2 eV from measured ones on average."}, "notes": ["Charges from +2 to 0 were calculated, in a supercell of 56 atoms whose images lie 10.6 Å apart. There, at one mean-value k-point, away from Γ, VASP relaxed six defect structures with PBEsol, and then, with r²SCAN+rVV10, the best at each charge that the defect held. A relaxation stops, often at its first step in the second functional, once it is predicted to gain under 4 meV more in the first or 8 meV in the second, and that gain is counted. One that runs out of steps may have up to 50 meV left. The size correction (after Kumagai and Oba) uses a static permittivity of 5.6 to 6.0 by axis.", "VASP then ran DD-RSH-CAM on three of the defect's structures and on the perfect cell, with the atoms held. Those are the states that were stable in r²SCAN or might become so, and the hybrid hasn't tested any other charge. The valence-band top is the perfect cell's highest level, moved by r²SCAN's step from its k-point to the true top, and the gap of 4.4 eV is DD-RSH-CAM's by our DFT code. These values leave out spin–orbit coupling, which hardly changes the ground state's gap. DD-RSH-CAM's share of exact exchange falls from 100% at short range to 35% at long range, which is the inverse of the crystal's electronic permittivity, and is half way between at 0.4 Å.", "The remaining notes are on the crystal's structure and ground state.", "The gap in r²SCAN+rVV10 is typically 20 to 30% too narrow, by our tests."], "caution": "Some of these results are doubtful; see the notes after them.", "structure": {"cell": {"a": 5.289, "c": 17.948}, "sites": [["Rb", "4e", 0, 0, 0.1495], ["K", "4c", 0, 0.5, 0], ["O", "2a", 0, 0, 0], ["I", "4e", 0, 0, 0.3583]], "relaxed_in": "r²SCAN+rVV10", "starting_structure": "a calculated one, made by putting other elements into a structure from the Materials Project or the Crystallography Open Database and relaxing it with the learned potential PET-OMat"}, "values": {"host_band_gap_eV": 4.42, "stable_charges": [2, 1, 0], "further_charges_may_be_stable": true, "transition_levels": [{"charges": "+2/+1", "above_valence_band_eV": 1.84, "below_conduction_band_eV": 2.58}, {"charges": "+1/0", "above_valence_band_eV": 3.52, "below_conduction_band_eV": 0.91}]}, "ground_state": {"method": "r²SCAN+rVV10", "program": "our DFT code", "energy_above_hull_meV_per_atom": 0, "magnetic_order": "none"}, "notes_on_the_results": {"notes": ["As the Fermi level rises through the gap, the defect's charge goes from +2 to +1, then 0. (+2/+1) lies 1.84 eV above the valence-band top and 2.58 eV below the conduction-band bottom. (+1/0) lies 3.52 eV above the valence-band top and 0.91 eV below the conduction-band bottom. No negative state was found to be stable in the gap.", "Counting from the valence-band top, the study from r²SCAN+rVV10's energies, in HSE06's gap of 2.4 eV, has (+2/+1) at 0.45 eV; (+1/0) at 2.15 eV. That puts (+2/+1) 1.99 eV and (+1/0) 0.29 eV below HSE06's conduction-band bottom.", "At a charge of +2, its 4 nearest K (at first 2.64 Å away) move about 0.2 Å outwards, and its 2 nearest Rb (at first 2.68 Å away) move about 0.5 Å outwards. At a charge of +1, with one unpaired electron and 85% of the atoms' spin on four K and two Rb, its 4 nearest K (at first 2.64 Å away) move about 0.15 Å outwards, and its 2 nearest Rb (at first 2.68 Å away) move about 0.35 Å outwards. At a charge of 0, its 4 nearest K (at first 2.64 Å away) move about 0.1 Å outwards, and its 2 nearest Rb (at first 2.68 Å away) move about 0.35 Å outwards.", "No run was made at a negative charge, since the search stops where PBEsol shows no level of the defect's own for more electrons, so such a state isn't ruled out.", "In the study in r²SCAN, the last hole at a charge of +2 is bound hardly more deeply, if at all, than one that traps itself in the perfect crystal, which gains 0.33 eV with its self-interaction avoided. So it may belong or pass to the host, and that charge may not be stable. In our tests on nine oxides of Zn, Cd or main-group metals, DD-RSH-CAM's gap was always wider than the measured one, by 0.7 eV on average. So this gap may be too wide, and levels may lie nearer one edge or both than is given."]}, "run_times": {"this_property": ["Our DFT code, r²SCAN DFPT permittivity and Born charges with their ground state (7 atoms, 75 k-points, further k-points of its own for the field's response): 47 s on 4 vCPUs (Intel Xeon).", "Our DFT code, RPA@r²SCAN dielectric matrix at one q-point with its ground state (7 atoms, 9 k-points, 1,047 empty bands, 150 eV screening cutoff): 27 s on 16 vCPUs (Intel Xeon).", "Our DFT code, DD-RSH-CAM single point (7 atoms, 75 k-points): 40 s on 16 vCPUs (Intel Xeon).", "Our DFT code, r²SCAN single point, 2 runs (7 atoms): 6 s (147 k-points) and 7 s (36 k-points) on 4 vCPUs.", "Our DFT code, r²SCAN single point with band energies, 3 runs (7 atoms): from 5 s (36 k-points, bands at 4 k-points) to 11 s (72 k-points, bands at 4 k-points) on 4 vCPUs, summing to 27 s.", "Our DFT code, HSE06 single point (7 atoms, 75 k-points): 34 s on 16 vCPUs (Intel Xeon).", "Our DFT code, r²SCAN DFPT Γ-point phonons, permittivity and Born charges with their ground state (7 atoms, 75 k-points, further k-points of its own for the field's response): 29 s on 16 vCPUs (Intel Xeon).", "pydefect, finite-size charge corrections, 8 runs: 2 to 3 s each on 4 vCPUs, summing to 19 s.", "Its runs, timed or not, include those on the perfect crystal, and the semilocal search for the defect's structures."]}}